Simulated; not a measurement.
{"formula": "Sr2NiZn6Ga", "space_group": "R-3m", "property": "relaxed structure and formation energy", "method": {"name": "r²SCAN", "program": "dft", "known_error": "On alloys and other crystals with few anions or none in our tests, it missed measured formation enthalpies by 0.05 eV per atom and volumes by 1.5% on average. Its competing phases and elements may have used any of our builds. Put on one zero, their energies agreed within 0.13 meV per atom in nine of ten, but about one magnetic run in fifty ended in another state."}, "notes": ["A learned potential took the relaxation's first steps, and DFT finished it. No distortion of lower symmetry was looked for, except any that an order of spins or orbitals brings, so the crystal may be unstable against one.", "The hull is built from a list of measured and predicted phases of these elements, in the same method. Most of those were relaxed by a learned potential and then loosely by DFT, which in a few left the potential's cell as it was.", "In our tests the cohesive energies of 22 transition metals missed by 0.4 eV per atom on average, and a compound carries its elements' errors in proportion.", "The states at the Fermi level are averaged over about 0.1 eV.", "Our list of phases has no other structure of this formula, so none was compared."], "values": {"formation_energy_eV_per_atom": -0.246, "energy_above_hull_meV_per_atom": 67, "cohesive_energy_eV_per_atom": 2.24, "band_gap_eV": 0.0, "states_at_fermi_level_per_eV_per_atom": 0.44, "unenhanced_sommerfeld_coefficient_mJ_per_K2_per_mol_of_atoms": 1.05, "density_g_per_cm3": 5.73, "volume_Å3_per_atom": 20.16, "magnetic_order": "none", "dimensions_of_bonding": 3, "is_polar": false, "nearest_neighbours_Å": {"Ni–Zn": 2.32, "Zn–Ga": 2.55, "Sr–Zn": 3.33}, "neighbours": {"Sr": "12 Zn (3 at 3.33, 3 at 3.45 and 6 at 3.54 Å), 1 Ni at 3.43 Å, 3 Ga at 3.76 Å and 3 Sr at 3.91 Å", "Ni": "6 Zn at 2.32 Å and 2 Sr at 3.43 Å", "Zn": "1 Ni at 2.32 Å, 1 Ga at 2.55 Å, 4 Zn (2 at 2.63 and 2 at 2.67 Å) and 4 Sr (1 at 3.33, 1 at 3.45 and 2 at 3.54 Å)", "Ga": "6 Zn at 2.55 Å and 6 Sr at 3.76 Å [icosahedron]"}, "lowest_mixture_of_other_formulas": [{"formula": "SrZn5", "space_group": "Pnma", "share_of_atoms": 0.5, "formation_energy_eV_per_atom": -0.26, "structure_is_from": "the Materials Project"}, {"formula": "SrNi2Zn3", "space_group": "Cmcm", "share_of_atoms": 0.3, "formation_energy_eV_per_atom": -0.267, "structure_is_from": "OQMD"}, {"formula": "SrGa2", "space_group": "P6/mmm", "share_of_atoms": 0.1, "formation_energy_eV_per_atom": -0.602, "structure_is_from": "the Materials Project"}, {"formula": "SrZnGa", "space_group": "Imm2", "share_of_atoms": 0.1, "formation_energy_eV_per_atom": -0.426, "structure_is_from": "OQMD"}], "energy_above_that_mixture_meV_per_atom": 67}, "structure": {"cell": {"a": 6.433, "c": 16.876}, "sites": [["Sr", "6c", 0, 0, 0.2032], ["Ni", "3a", 0, 0, 0], ["Zn", "18h", 0.1364, 0.8636, 0.6215], ["Ga", "3b", 0, 0, 0.5]], "relaxed_in": "r²SCAN", "before_relaxation": {"source": "a calculated one from the Alexandria database", "space_group": "R-3m", "cell": {"a": 6.541, "c": 17.051}, "sites": [["Sr", "6c", 0, 0, 0.2042], ["Ni", "3a", 0, 0, 0], ["Zn", "18h", 0.1379, 0.8621, 0.6199], ["Ga", "3b", 0, 0, 0.5]]}}, "notes_on_the_results": {"notes": ["The formation energy is relative to fcc Sr (ferromagnetic in r²SCAN, unlike the real metal; the moments lower that metal by about 8 meV per Sr atom), ferromagnetic fcc Ni, hcp Zn and α-Ga.", "No lower state came from starting with parallel or opposed spins."]}, "run_times": {"relaxation_and_ground_state": ["The learned potential PET-OMat, first guess at the structure, which DFT may not use (10 atoms): 13 s on 4 vCPUs (AMD EPYC).", "r²SCAN single point, 7 runs (10 atoms): from 11 s (6×6×6 k-mesh, light settings) to 21 s (196 k-points, spin-polarised, light settings) on 4 vCPUs (AMD EPYC), summing to 2.0 min.", "r²SCAN single point, 3 runs (20 atoms, spin-polarised, light settings): from 9 s (98 k-points) to 17 s (108 k-points) on 16 vCPUs (AMD EPYC), summing to 41 s.", "r²SCAN relaxation, 2 runs (10 atoms): 10 s (6×6×6 k-mesh, 5 steps) and 12 s (448 k-points, 4 steps) on 16 vCPUs (AMD EPYC).", "r²SCAN single point with band energies (10 atoms, 6×6×6 k-mesh, bands at 116 k-points): 8 s on 16 vCPUs (AMD EPYC).", "Together these used 28 vCPU-minutes."]}}